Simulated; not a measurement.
{"formula": "Li2CeYTe4", "space_group": "P2/m", "property": "effective masses", "method": {"name": "r²SCAN+rVV10 without spin–orbit coupling or phonons, as the bare bands' conductivity masses, averaged over each edge's carriers at 300 K", "program": "The DFT code and BoltzTraP2 26.3.1", "known_error": "We have no test on magnets or on bands as narrow as its holes', whose masses depend strongly on the functional, and whose real carriers often hop as small polarons."}, "notes": ["A carrier's mass is the harmonic mean over directions.", "The distance to the next band is the least at one k-point, among the states within 0.1 eV of the edge.", "Spin–orbit coupling on its heavy atoms can change the masses markedly.", "The moments are held in their order, which a real crystal may have lost at 300 K. Another order, even of nearly the same energy, can halve or double a heavy mass.", "Values are capped at 50 mₑ. A heavier mass is only rough, and the interpolation's noise can make it far too light.", "The remaining notes are on the crystal's structure and ground state.", "r²SCAN leaves the 4f electron of trivalent Ce at the Fermi level, which can make an insulator a metal. A partly filled 4f shell has several states in r²SCAN, and a calculation can end in one that is up to 0.1 eV per atom above the lowest.", "Beside the open 4f shell of trivalent Ce, Eu or Yb, the gap in r²SCAN+rVV10 usually opens at the 4f levels, and was 4 to 8 times too narrow in our tests on five oxides.", "r²SCAN+rVV10 can choose the wrong magnetic order, or give one to a crystal that really has none."], "caution": "Some of these results are doubtful; see the notes after them.", "values": {"electron_mass_mₑ": 0.53, "electron_masses_by_direction_mₑ": {"at 6° from c": 0.48, "along b": 0.52, "at 6° from the normal to the bc plane": 0.58}, "electron_density_of_states_mass_mₑ": 0.79, "effective_density_of_conduction_states_at_300_K_per_cm3": 1.8e+19, "distance_to_the_next_conduction_band_of_its_spin_eV": 0.02, "hole_mass_mₑ": "over 50", "hole_masses_by_direction_mₑ": {"at 2° from a": "over 50", "at 2° from the normal to the ab plane": "over 50", "along b": "over 50"}, "hole_density_of_states_mass_mₑ": 28, "effective_density_of_valence_states_at_300_K_per_cm3": 3.6e+21, "distance_to_the_next_valence_band_of_its_spin_eV": 0.64}, "structure": {"cell": {"a": 7.475, "b": 4.407, "c": 7.642, "beta": 109.84}, "sites": [["Li", "1a", 0, 0, 0], ["Li", "1f", 0, 0.5, 0.5], ["Ce", "1e", 0.5, 0.5, 0], ["Y", "1g", 0.5, 0, 0.5], ["Te", "2m", 0.2391, 0, 0.7381], ["Te", "2n", 0.2435, 0.5, 0.2559]], "relaxed_in": "r²SCAN+rVV10", "starting_structure": "a calculated one from the Alexandria database"}, "ground_state": {"method": "r²SCAN+rVV10", "program": "dft", "energy_above_hull_meV_per_atom": 11, "magnetic_order": "antiferromagnetic", "kind_of_order_is_decided_in_this_method": false}, "notes_on_the_results": {"notes": ["Holes: 1300 mₑ at 2° from a, 2500 at 2° from the normal to the ab plane and 4200 along b, with a harmonic mean of 2100. Their density-of-states mass, with all bands and valleys, is 27.7 mₑ. At the edge's own wavevector, the next band of its spin lies 0.96 eV lower. Among the states within 0.1 eV of the edge, that vertical distance falls to about 0.64 eV.", "The gap of these bands, 0.74 eV, is well under HSE06's, 1.60, so their edges may be other states than the real ones, or have other shapes.", "The conduction band may be cerium's 4f, which r²SCAN misplaces.", "The magnetic cell is twice as large as the crystal's primitive cell. That folds the bands, so the next band can be the same one, brought from another wavevector.", "The remaining notes are on the crystal's structure and ground state.", "The magnetic order is undecided, since the lowest states are too close to rank with confidence.", "The gap depends on the order: in r²SCAN+rVV10 and on the same k-points, another state, with a net moment of 1.0 μB per formula unit, has a gap that is 0.07 eV narrower."]}, "run_times": {"this_property": ["r²SCAN+rVV10 single point with band energies, 6 runs (16 atoms, 90 k-points, spin-polarised): from 85 s (bands at 40 k-points) to 4.7 min (bands at 208 k-points) on 16 vCPUs, summing to 17 min.", "BoltzTraP2, band interpolation and Boltzmann transport (16 atoms, 14 bands, 635 irreducible k-points): 16 s on 4 vCPUs (AMD EPYC).", "Together these used 4.6 vCPU-hours."]}}